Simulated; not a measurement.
{"formula": "CeBi2Cu2O4S2", "space_group": "I4/mmm", "property": "relaxed structure and formation energy", "method": {"name": "r²SCAN", "program": "dft", "known_error": "On oxides and halides in our tests, it missed measured formation enthalpies by 0.07 eV per atom and volumes by 1% on average. Its competing phases and elements may have used any of our builds. Put on one zero, their energies agreed within 0.13 meV per atom in nine of ten, but about one magnetic run in fifty ended in another state."}, "notes": ["A learned potential took the relaxation's first steps, and DFT finished it. No distortion of lower symmetry was looked for, except any that an order of spins or orbitals brings, so the crystal may be unstable against one.", "The values with spin–orbit coupling rest on a further run, with no atom moved and the spins started along c. All the others leave it out. In our tests on four compounds of Pb, formation energies lay 0.12 eV per atom below measured enthalpies on average without the coupling, and 0.03 below with it.", "The hull is built from a list of measured and predicted phases of these elements, in the same method. Most of those were relaxed by a learned potential and then loosely by DFT, which in a few left the potential's cell as it was.", "In our tests the cohesive energies of 22 transition metals missed by 0.4 eV per atom on average, and a compound carries its elements' errors in proportion.", "Without spin–orbit coupling, which lowers free atoms of Tl, Pb, Bi and Po, the cohesive energy is too high.", "The states at the Fermi level are averaged over about 0.1 eV.", "Our list of phases has no other structure of this formula, so none was compared.", "r²SCAN leaves the 4f electron of trivalent Ce at the Fermi level, which can make an insulator a metal. A partly filled 4f shell has several states in r²SCAN, and a calculation can end in one that is up to 0.1 eV per atom above the lowest. r²SCAN binds monovalent Cu in oxides too weakly against divalent Cu and the metal, by about 0.1 eV for each Cu atom in our test against measurement. So it makes Cu₂O unstable against CuO and Cu, though the real one is stable.", "Without a U, r²SCAN can turn an insulating oxide or halide with moments into a metal."], "caution": "Some of these results are doubtful; see the notes after them.", "structure": {"cell": {"a": 3.872, "c": 22.933}, "sites": [["Ce", "2a", 0, 0, 0], ["Bi", "4e", 0, 0, 0.3864], ["Cu", "4d", 0, 0.5, 0.25], ["O", "8g", 0, 0.5, 0.0606], ["S", "4e", 0, 0, 0.1896]], "relaxed_in": "r²SCAN", "before_relaxation": {"source": "a calculated one from the Alexandria database", "space_group": "I4/mmm", "cell": {"a": 3.891, "c": 22.92}, "sites": [["Ce", "2a", 0, 0, 0], ["Bi", "4e", 0, 0, 0.385], ["Cu", "4d", 0, 0.5, 0.25], ["O", "8g", 0, 0.5, 0.0603], ["S", "4e", 0, 0, 0.1885]]}}, "values": {"formation_energy_eV_per_atom": -1.559, "energy_above_hull_meV_per_atom": 10, "cohesive_energy_eV_per_atom": 4.61, "band_gap_eV": 0.0, "states_at_fermi_level_per_eV_per_atom": 0.46, "unenhanced_sommerfeld_coefficient_mJ_per_K2_per_mol_of_atoms": 1.08, "density_g_per_cm3": 7.86, "volume_Å3_per_atom": 15.63, "magnetic_order": "ferrimagnetic", "kind_of_order_is_decided_in_this_method": false, "net_moment_μB_per_formula_unit": 0.01, "formation_energy_with_spin_orbit_eV_per_atom": -1.479, "band_gap_with_spin_orbit_eV": 0.0, "states_at_fermi_level_with_spin_orbit_per_eV_per_atom": 0.49, "dimensions_of_bonding": 3, "is_polar": false, "nearest_neighbours_Å": {"Bi–O": 2.29, "Ce–O": 2.38, "Cu–S": 2.38}, "neighbours": {"Ce": "8 O at 2.38 Å [CeO₈ cube]", "Bi": "4 O at 2.29 Å and 4 S at 3.24 Å", "Cu": "4 S at 2.38 Å and 4 Cu at 2.74 Å [CuS₄ tetrahedron]", "O": "2 Bi at 2.29 Å and 2 Ce at 2.38 Å", "S": "4 Cu at 2.38 Å and 4 Bi at 3.24 Å"}, "shortest_distances_of_other_pairs_Å": {"Bi–Cu": 3.68, "Ce–Bi": 3.78, "Ce–Ce": 3.87, "Bi–Bi": 3.87}, "lowest_mixture_of_other_formulas": [{"formula": "BiCuOS", "space_group": "P4/nmm", "share_of_atoms": 0.727, "formation_energy_eV_per_atom": -0.763, "structure_is_from": "OQMD"}, {"formula": "CeO2", "space_group": "Fm-3m", "share_of_atoms": 0.273, "formation_energy_eV_per_atom": -3.718, "structure_is_from": "the Materials Project"}], "energy_above_that_mixture_meV_per_atom": 10}, "notes_on_the_results": {"notes": ["Through its 8 O, Ce shares edges with 4 Ce and 8 Bi. Through its 4 O and 4 S, Bi shares faces with 4 Bi, edges with 4 Ce and 4 Cu, and corners with 4 Bi and 8 Cu. Through its 4 S, Cu shares edges with 4 Bi and 4 Cu, and corners with 8 Bi and 4 Cu (Cu–S–Cu 109°).", "The strongest bonds, judged by their lengths, form layers, but the longer bonds between those, of which the shortest is Bi–S at 3.24 Å, add up to enough for the network to count as three-dimensional. They wouldn't if all were about 0.1 Å longer, so calling it three-dimensional says little about how firmly the layers hold.", "The formation energy is relative to fcc Ce, rhombohedral Bi, fcc Cu, O₂ molecules and orthorhombic S₈.", "The magnetic order is undecided, since the lowest states are too close to rank with confidence. DFT often gives a metal weak moments that the real one lacks, so this one's may not be real."]}, "run_times": {"relaxation_and_ground_state": ["The learned potential PET-MAD, first guess at the structure, which DFT may not use (11 atoms): 9 s on 4 vCPUs (AMD EPYC).", "r²SCAN single point, 5 runs (11 atoms, spin-polarised): from 43 s (128 k-points, light settings) to 2.4 min (392 k-points, light settings) on 4 vCPUs (Intel Xeon), summing to 6.4 min.", "r²SCAN single point, 2 runs (22 atoms, 128 k-points, spin-polarised, light settings): 43 s to 1.9 min each on 16 vCPUs (Intel Xeon).", "r²SCAN relaxation, 3 runs (11 atoms, spin-polarised): from 52 s (256 k-points, 6 steps) to 88 s (675 k-points, 2 steps) on 16 vCPUs, summing to 3.3 min.", "r²SCAN single point, 2 runs (11 atoms, light settings): 12 s (256 k-points) and 20 s (128 k-points, spin-polarised) on 4 vCPUs (Intel Xeon).", "r²SCAN single point, 5 runs (spin-polarised): from 19 s (22 atoms, 64 k-points, light settings) to 27 s (22 atoms, 196 k-points, light settings) on 16 vCPUs, summing to 1.9 min.", "r²SCAN relaxation, 5 runs: from 9 s (11 atoms, 256 k-points, 6 steps) to 1.8 min (22 atoms, 400 k-points, spin-polarised, 5 steps) on 16 vCPUs (Intel Xeon), summing to 4.6 min.", "r²SCAN single point with band energies, 3 runs (11 atoms, 630 k-points, spin-polarised): from 27 s (bands at 39 k-points) to 52 s (bands at 314 k-points) on 16 vCPUs (Intel Xeon), summing to 1.8 min.", "r²SCAN single point with density of states (11 atoms, 144 k-points, 1,152-point k-mesh for the density of states, spin-polarised): 40 s on 16 vCPUs (Intel Xeon).", "r²SCAN+SOC single point with density of states (11 atoms, 144 k-points, 1,152-point k-mesh for the density of states): 2.0 min on 16 vCPUs (Intel Xeon).", "Together these used 4.9 vCPU-hours."]}}